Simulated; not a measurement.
{"formula": "MgNbMn4", "space_group": "F-43m", "property": "magnetic ground state among collinear orders", "method": {"name": "r²SCAN", "program": "dft", "known_error": "On metals of V to Ni other than oxides and halides in our tests, it told rightly whether a magnet has a net moment or is an antiferromagnet in 82 of 96, made strong magnets' net moments 14% too large on average, and gave moments to 13 of 22 that have no magnetic order. Its competing phases and elements may have used any of our builds. Put on one zero, their energies agreed within 0.13 meV per atom in nine of ten, but about one magnetic run in fifty ended in another state."}, "notes": ["The moments are spins alone, and a site's is that within a sphere whose radius is about 0.4 of its atom's shortest bond.", "Plain r²SCAN's moments in the antiferromagnetic metals that we tested were about right where the measured ones are large, but 1 to 2 μB too high where those are about 2 μB or less. Plain r²SCAN also gives moments, small or large, to many metals that have no magnetic order."], "caution": "Some of these results are doubtful; see the notes after them.", "values": {"magnetic_order": "antiferromagnetic", "kind_of_order_is_decided_in_this_method": true, "net_moment_μB_per_formula_unit": 0.0, "site_moments_μB": {"Mg": [0.05, -0.05], "Mn": [2.8, -2.8]}, "list_of_orders": [{"order": "the ground state's order (spins opposed in 2/3 of the Mn–Mn pairs at 2.48 Å, none at 2.50 Å and 2/3 at 4.31 Å)", "energy_meV_per_magnetic_atom": -218}, {"order": "spins opposed in 2/3 of the Mn–Mn pairs at 2.48 Å, 2/3 at 2.50 Å and 2/3 at 4.31 Å", "energy_meV_per_magnetic_atom": -176}, {"order": "spins opposed in 2/3 of the Mn–Mn pairs at 2.48 Å, 2/3 at 2.50 Å and 1/3 at 4.31 Å", "energy_meV_per_magnetic_atom": -168}, {"order": "Mn opposed to Nb (spins opposed in none of the Mn–Mn pairs at 2.48 Å, none at 2.50 Å, all of the Mn–Nb pairs at 2.92 Å and none of the Mn–Mn pairs at 4.31 Å) (1.4 μB on Nb)", "energy_meV_per_magnetic_atom": 0}]}, "structure": {"cell": {"a": 7.04}, "sites": [["Mg", "4a", 0, 0, 0], ["Nb", "4c", 0.25, 0.25, 0.25], ["Mn", "16e", 0.6257, 0.6257, 0.6257]], "relaxed_in": "r²SCAN", "starting_structure": "a calculated one from the Alexandria database"}, "ground_state": {"method": "r²SCAN", "program": "dft", "energy_above_hull_meV_per_atom": 109}, "notes_on_the_results": {"notes": ["By their coarse meshes of k-points, the list's energies can be several meV off.", "Spins are opposed in 2/3 of the Mn–Mn pairs at 2.48 Å and in none at 2.50 Å. The spins form (100) layers 1.8 Å apart, two up and two down.", "This is the lowest state found from 23 collinear starts. The list's distances and energies, per Mn, are from rougher runs with fewer k-points, on one structure close to the final one. With the two compared states relaxed and with the full k-points, this state lies 237 meV per Mn below the state that parallel spins led to. Some spins of a parallel start turned over by themselves, so there is no relaxed parallel state to compare with. The list leaves out further states, from −110 up.", "In its magnetic order, a distortion strains the crystal by up to 0.5% and shifts atoms by up to 0.03 Å, which is averaged out in the structure that is given."]}}